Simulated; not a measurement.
{"material": "amorphous Hf₀.₅Sc₀.₅O₁.₀₇N₀.₄₆ on GaN", "family": "amorphous insulators on GaN and silicon carbide", "design": {"channel": "GaN", "host": "Sc", "guest": "Hf", "share": 0.5, "nitrogen": 0.3}, "what": "one cell of amorphous Hf₀.₅Sc₀.₅O₁.₀₇N₀.₄₆", "formula": "Hf21Sc21N19O45", "method": "Quenched from the melt with the learned potential PET-MAD, which also gave the vibrations, and relaxed with its cell in r²SCAN (our DFT code). The gap with vibrations is from one snapshot, so its difference from the gap at rest is noisy. A gap is at Γ. It passes over one filled level for every 20 anions, and up to as many empty ones that are spread over fewer than ten atoms. The optical permittivity is from r²SCAN in VASP.", "check_against_measurements": {"summary": "Barriers for holes were compared with 18 photoemission values from three groups, mostly of simple oxides on GaN. A change of insulator within one group's values was 0.63 eV off, against 1.03 eV for predicting no change, but among the metal oxides alone it was hardly better than predicting no change. Barriers for electrons failed the same check (1.6 eV off, no better than no change), and oxynitrides, the interface's own dipole and the other properties are unchecked.", "properties": {"barrier for holes": {"bar": "missed, with an error in a change of 0.63 eV, where 0.5 was allowed and predicting no change gives 1.03", "least_change_taken_as_resolved": "0.65 eV"}}, "failed": {"barrier for electrons": "an error in a change of 1.63 eV, against a bar of 0.50 and 1.60 for predicting no change"}}, "known_limit": "Against 12 measured cases on GaN and SiC, ten of this method's conduction edges were within about 0.8 eV, as often high as low. MgO's was about 3 eV too low, and that of an oxide of Al and Ti 1.5 eV too high. So a change in the barrier for electrons between insulators was no better than predicting none.", "caveats": ["By our own rule, a cell is partly crystallised if its cations' strongest Bragg peak is over half a perfect crystal's. Glassy ones have 0.15 to 0.4 of it, and some lie between.", "The hybrid's gaps of these glasses can miss those of real films by about 2 eV either way. Silica's is 9.9 eV against a measured 8.9 (Afanas'ev and Stesmans, 2000), and MgO's barriers on GaN are 2.3 eV for holes and 0.1 for electrons, against a measured 1.2 and 2.8 (Supardan and colleagues, 2019)."], "quench_ps": 13.8, "partly_crystallised": false, "density_g_cm3": 7.018, "optical_permittivity_zz": 5.199, "gap_ev": {"r2scan": 3.175, "hse06": 4.066, "dielectric_dependent_pbe0": 4.344, "dielectric_dependent_pbe0_with_vibrations": 3.995}, "cations": {"Hf": {"anions_around": 6.238, "median_bond_angstrom": 2.132}, "Sc": {"anions_around": 5.667, "median_bond_angstrom": 2.137}}, "largest_force_left_ev_angstrom": 0.06, "structure_from_learned_potential": {"lattice_angstrom": [[11.023, 0.0, 0.0], [0.0, 11.023, 0.0], [0.0, 0.0, 11.023]], "sites_fractional": [["Sc", 0.8086, 0.0612, 0.8656], ["Sc", 0.3196, 0.8336, 0.216], ["Hf", 0.8512, 0.8774, 0.113], ["Sc", 0.676, 0.3434, 0.7546], ["N", 0.3914, 0.1892, 0.3171], ["Sc", 0.9836, 0.4958, 0.9366], ["Sc", 0.3431, 0.9842, 0.8992], ["Hf", 0.175, 0.4914, 0.6953], ["N", 0.217, 0.9743, 0.272], ["O", 0.8979, 0.0397, 0.2069], ["O", 0.1268, 0.087, 0.4888], ["Sc", 0.2227, 0.4288, 0.1149], ["N", 0.0805, 0.62, 0.8064], ["Sc", 0.0755, 0.6851, 0.215], ["N", 0.153, 0.101, 0.0144], ["O", 0.0893, 0.3825, 0.8434], ["O", 0.086, 0.1844, 0.2577], ["O", 0.1161, 0.5788, 0.0568], ["O", 0.693, 0.9448, 0.0158], ["Hf", 0.8127, 0.9736, 0.589], ["O", 0.5788, 0.3986, 0.9122], ["Hf", 0.9909, 0.1602, 0.0908], ["N", 0.5862, 0.6549, 0.9863], ["N", 0.7478, 0.7664, 0.2436], ["O", 0.9329, 0.9882, 0.9778], ["Sc", 0.1118, 0.2748, 0.4287], ["Hf", 0.7386, 0.6256, 0.114], ["Sc", 0.9624, 0.285, 0.734], ["O", 0.6522, 0.0254, 0.2985], ["Hf", 0.4928, 0.3393, 0.2614], ["Hf", 0.8632, 0.7132, 0.3912], ["N", 0.2742, 0.8205, 0.0224], ["N", 0.2346, 0.6859, 0.314], ["N", 0.6402, 0.0291, 0.5535], ["N", 0.7495, 0.808, 0.5046], ["O", 0.4258, 0.0464, 0.0607], ["Hf", 0.2906, 0.5107, 0.3973], ["O", 0.5929, 0.5012, 0.6835], ["O", 0.7104, 0.9391, 0.767], ["Sc", 0.8946, 0.455, 0.5141], ["Hf", 0.2919, 0.0119, 0.4345], ["O", 0.3369, 0.4203, 0.7588], ["N", 0.824, 0.7317, 0.9928], ["O", 0.0258, 0.8216, 0.1108], ["Hf", 0.4698, 0.6085, 0.1272], ["Hf", 0.6853, 0.7852, 0.8831], ["O", 0.931, 0.5752, 0.2814], ["Hf", 0.7488, 0.3333, 0.0222], ["O", 0.5147, 0.7472, 0.5168], ["N", 0.5421, 0.2593, 0.6205], ["Hf", 0.0908, 0.0356, 0.6761], ["O", 0.4935, 0.7551, 0.2327], ["O", 0.8858, 0.0595, 0.4467], ["O", 0.3322, 0.6606, 0.7766], ["O", 0.3536, 0.551, 0.9871], ["Sc", 0.1055, 0.926, 0.9824], ["Sc", 0.2079, 0.2405, 0.8986], ["O", 0.9691, 0.6334, 0.5386], ["O", 0.8395, 0.2715, 0.1785], ["O", 0.9314, 0.3239, 0.3935], ["N", 0.4665, 0.4517, 0.4168], ["Sc", 0.4749, 0.2448, 0.9606], ["Sc", 0.14, 0.7473, 0.4739], ["Sc", 0.2759, 0.1336, 0.1678], ["O", 0.3933, 0.0941, 0.5698], ["Sc", 0.59, 0.0487, 0.1275], ["Hf", 0.551, 0.0757, 0.7119], ["N", 0.3239, 0.2901, 0.0538], ["O", 0.9877, 0.8745, 0.6288], ["O", 0.7324, 0.5501, 0.4813], ["O", 0.5527, 0.7149, 0.7553], ["O", 0.451, 0.9446, 0.3764], ["Hf", 0.6602, 0.6724, 0.6051], ["O", 0.8649, 0.2083, 0.9617], ["Hf", 0.6063, 0.8459, 0.3728], ["Hf", 0.5374, 0.1269, 0.4367], ["O", 0.2289, 0.6, 0.5528], ["Hf", 0.2255, 0.671, 0.9292], ["N", 0.9165, 0.0979, 0.7141], ["Hf", 0.608, 0.3956, 0.5082], ["O", 0.1764, 0.938, 0.811], ["N", 0.1626, 0.2006, 0.714], ["O", 0.2554, 0.8707, 0.551], ["Sc", 0.9571, 0.7147, 0.7018], ["O", 0.2539, 0.3576, 0.5201], ["O", 0.4484, 0.9265, 0.7643], ["Sc", 0.9631, 0.4032, 0.227], ["O", 0.0527, 0.3457, 0.0727], ["O", 0.0393, 0.3988, 0.6069], ["O", 0.6044, 0.4926, 0.1714], ["N", 0.3863, 0.1597, 0.8224], ["Sc", 0.3953, 0.7897, 0.6554], ["O", 0.8308, 0.4012, 0.8545], ["N", 0.0069, 0.8135, 0.3566], ["Hf", 0.485, 0.5552, 0.8346], ["O", 0.8463, 0.4803, 0.0776], ["O", 0.1493, 0.4224, 0.3028], ["Hf", 0.3428, 0.256, 0.6573], ["O", 0.6046, 0.2322, 0.1016], ["O", 0.7832, 0.6964, 0.7446], ["N", 0.6408, 0.2727, 0.3704], ["Sc", 0.8012, 0.1719, 0.3314], ["O", 0.6523, 0.173, 0.8409], ["O", 0.3649, 0.4818, 0.2166], ["Sc", 0.0321, 0.0012, 0.3355], ["O", 0.7982, 0.3457, 0.6189]]}, "structure_after_r2scan": {"lattice_angstrom": [[11.026, -0.216, 0.06], [-0.216, 11.123, 0.092], [0.06, 0.092, 10.961]], "sites_fractional": [["Sc", 0.8045, 0.0666, 0.8668], ["Sc", 0.3245, 0.8375, 0.2164], ["Hf", 0.8427, 0.8821, 0.1119], ["Sc", 0.6754, 0.3465, 0.7544], ["N", 0.3984, 0.1831, 0.313], ["Sc", 0.9884, 0.4921, 0.9393], ["Sc", 0.337, 0.9848, 0.8977], ["Hf", 0.1798, 0.5006, 0.7055], ["N", 0.2176, 0.97, 0.2736], ["O", 0.8977, 0.0384, 0.2085], ["O", 0.1286, 0.0795, 0.49], ["Sc", 0.2257, 0.4273, 0.1142], ["N", 0.0782, 0.6217, 0.8132], ["Sc", 0.0757, 0.691, 0.2149], ["N", 0.1527, 0.1019, 0.0147], ["O", 0.095, 0.3844, 0.8449], ["O", 0.0919, 0.1784, 0.257], ["O", 0.1135, 0.5778, 0.0638], ["O", 0.6873, 0.9491, 0.0183], ["Hf", 0.8064, 0.9726, 0.59], ["O", 0.577, 0.3999, 0.91], ["Hf", 0.9919, 0.1602, 0.0902], ["N", 0.5821, 0.6527, 0.9833], ["N", 0.7515, 0.758, 0.2405], ["O", 0.9307, 0.9947, 0.9764], ["Sc", 0.1107, 0.2669, 0.4234], ["Hf", 0.7373, 0.6258, 0.1053], ["Sc", 0.9639, 0.2915, 0.732], ["O", 0.6529, 0.0248, 0.2972], ["Hf", 0.4961, 0.3376, 0.2566], ["Hf", 0.8615, 0.7123, 0.393], ["N", 0.2662, 0.8247, 0.0218], ["N", 0.239, 0.6834, 0.3079], ["N", 0.6346, 0.0255, 0.5535], ["N", 0.7468, 0.8094, 0.4993], ["O", 0.4225, 0.0469, 0.0596], ["Hf", 0.2964, 0.5016, 0.398], ["O", 0.5925, 0.5002, 0.6825], ["O", 0.7065, 0.9445, 0.7673], ["Sc", 0.9065, 0.4618, 0.5102], ["Hf", 0.2919, 0.0051, 0.4373], ["O", 0.3403, 0.4186, 0.7567], ["N", 0.8179, 0.7417, 0.9852], ["O", 0.0145, 0.8244, 0.1134], ["Hf", 0.4691, 0.609, 0.13], ["Hf", 0.6789, 0.7883, 0.8786], ["O", 0.9421, 0.5698, 0.3011], ["Hf", 0.7539, 0.333, 0.0252], ["O", 0.5121, 0.7436, 0.5138], ["N", 0.5467, 0.2591, 0.62], ["Hf", 0.0822, 0.0417, 0.6777], ["O", 0.4979, 0.7595, 0.2263], ["O", 0.8875, 0.0587, 0.4476], ["O", 0.3244, 0.652, 0.7762], ["O", 0.3487, 0.5543, 0.9933], ["Sc", 0.0985, 0.9277, 0.9829], ["Sc", 0.2122, 0.2408, 0.8959], ["O", 0.9733, 0.6403, 0.5473], ["O", 0.8433, 0.2713, 0.1795], ["O", 0.9344, 0.32, 0.395], ["N", 0.473, 0.4488, 0.416], ["Sc", 0.4761, 0.2419, 0.96], ["Sc", 0.1467, 0.7349, 0.4706], ["Sc", 0.2744, 0.1313, 0.1681], ["O", 0.3924, 0.0954, 0.5681], ["Sc", 0.5856, 0.0505, 0.1283], ["Hf", 0.5483, 0.0775, 0.7112], ["N", 0.3278, 0.2919, 0.054], ["O", 0.9724, 0.8816, 0.6439], ["O", 0.7405, 0.5543, 0.4825], ["O", 0.5457, 0.7112, 0.7518], ["O", 0.4473, 0.9384, 0.372], ["Hf", 0.6564, 0.6706, 0.6029], ["O", 0.8653, 0.2105, 0.9635], ["Hf", 0.6029, 0.8447, 0.3708], ["Hf", 0.5395, 0.1267, 0.4341], ["O", 0.2365, 0.5921, 0.5496], ["Hf", 0.2231, 0.6727, 0.935], ["N", 0.9115, 0.1076, 0.712], ["Hf", 0.6162, 0.3959, 0.5032], ["O", 0.1687, 0.9439, 0.8105], ["N", 0.1619, 0.2049, 0.7119], ["O", 0.2579, 0.8596, 0.5507], ["Sc", 0.9531, 0.7179, 0.7096], ["O", 0.2572, 0.3448, 0.5076], ["O", 0.4442, 0.9242, 0.7654], ["Sc", 0.967, 0.4067, 0.2287], ["O", 0.0545, 0.3449, 0.074], ["O", 0.0465, 0.4095, 0.608], ["O", 0.6028, 0.4939, 0.1677], ["N", 0.383, 0.1596, 0.821], ["Sc", 0.3956, 0.7852, 0.656], ["O", 0.8335, 0.403, 0.8582], ["N", 0.0129, 0.8101, 0.3622], ["Hf", 0.4825, 0.5494, 0.8344], ["O", 0.8493, 0.4849, 0.0823], ["O", 0.151, 0.4165, 0.3008], ["Hf", 0.3439, 0.2573, 0.6516], ["O", 0.6057, 0.2325, 0.1015], ["O", 0.7754, 0.7021, 0.741], ["N", 0.6448, 0.2738, 0.3667], ["Sc", 0.8053, 0.1726, 0.3344], ["O", 0.6496, 0.1754, 0.8418], ["O", 0.3679, 0.4755, 0.2195], ["Sc", 0.0315, 0.9946, 0.3364], ["O", 0.8035, 0.3561, 0.62]]}, "run_times": ["r²SCAN and HSE06 on the channel's crystal in our DFT code (4 atoms): 11 s on 16 vCPUs (Intel Xeon).", "melt, quench and vibrations of the glass with PET-MAD, 6 runs (106 atoms): 1,974 to 2,204 s each on 4 vCPUs (AMD EPYC).", "r²SCAN relaxation of the glass in our DFT code, 6 runs (106 atoms): 288 to 618 s each on 16 vCPUs (Intel Xeon).", "levels of the glass in our DFT code, once with HSE06 and twice with dielectric-dependent PBE0, 6 runs (106 atoms): 526 to 1,512 s each on 16 vCPUs (Intel Xeon).", "melt and quench of the insulator on the channel with PET-MAD, 10 runs (287 atoms): 548 to 1,653 s each on 16 vCPUs (AMD EPYC, Intel Xeon).", "r²SCAN relaxation of the stack in our DFT code, 10 runs (377 atoms): 414 to 1,389 s each on 16 vCPUs (Intel Xeon)."]}